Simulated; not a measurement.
{"formula": "Ba2AgTe", "space_group": "Cmcm", "property": "plasma frequency and Fermi velocity", "method": {"name": "r²SCAN+rVV10", "program": "The DFT code and BoltzTraP2 26.3.1", "known_error": "In our tests on 28 metals, its plasma frequencies missed the measured ones by 13% in the median and were mostly too high, most of all in the magnets Fe and FeSn, at 1.7 and 2.6 times the measured."}, "notes": ["BoltzTraP2 interpolated the bands from 818 irreducible k-points. The sums over the Fermi surface are at 300 K, without spin–orbit coupling. The plasma frequency is Drude's, unscreened. All electrons are taken to have one mean free path λ, which isn't calculated. Correlations that make electrons heavier are left out."], "structure": {"cell": {"a": 4.818, "b": 26.871, "c": 4.968}, "sites": [["Ba", "4c", 0, 0.0611, 0.25], ["Ba", "4c", 0, 0.3177, 0.25], ["Ag", "4c", 0, 0.47, 0.25], ["Te", "4c", 0, 0.1887, 0.25]], "relaxed_in": "r²SCAN+rVV10", "starting_structure": "a calculated one from the Alexandria database"}, "values": {"plasma_frequency_eV": 2.34, "rms_fermi_velocity_1e5_m_per_s": 3.3, "resistivity_times_mean_free_path_1e-16_ohm_m2": 34.6, "lowest_plasma_frequency_eV": 0.83, "highest_plasma_frequency_eV": 3.08, "resistivity_times_mean_free_path_along_best_axis_1e-16_ohm_m2": 21.8, "resistivity_times_mean_free_path_along_worst_axis_1e-16_ohm_m2": 190}, "ground_state": {"method": "r²SCAN+rVV10", "program": "dft", "energy_above_hull_meV_per_atom": 66, "magnetic_order": "none"}, "notes_on_the_results": {"notes": ["The plasma frequency is 3.08 eV along c, 2.51 along a and 0.83 along b, with a root mean square of 2.34. On their own k-mesh, these sums have 0.78 states per eV and atom at the Fermi level.", "The resistivity times λ is 21.8 × 10⁻¹⁶ Ω m² along c, 28.1 along a and 190 along b, with a harmonic mean of 34.6."]}, "run_times": {"this_property": ["r²SCAN+rVV10 single point with band energies, 7 runs (8 atoms, 160 k-points): from 11 s (bands at 60 k-points) to 32 s (bands at 818 k-points) on 16 vCPUs (AMD EPYC), summing to 2.1 min.", "BoltzTraP2, band interpolation and Boltzmann transport, 4 runs (8 atoms, 4 bands): from 2 s (128 irreducible k-points) to 6 s (818 irreducible k-points) on 4 vCPUs (AMD EPYC), summing to 14 s.", "Together these used 34 vCPU-minutes."]}}